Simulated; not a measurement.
{"formula": "Ba2YSbO6", "space_group": "Fm-3m", "property": "lattice thermal conductivity", "of": {"temperature_K": 300}, "method": {"name": "the phonons' Boltzmann equation by relaxation times, with three-phonon and isotope scattering, and wave-like tunnelling between branches, on forces from r²SCAN", "program": "The DFT code and phono3py 4.13, with our own scripts for the force constants", "known_error": "In our tests near 300 K, some in PBEsol, crystals that were too anharmonic for this method or had imaginary modes came out at 0.3 to 4 times the measured value."}, "notes": ["The crystal is taken as perfectly ordered, and any mixing of its elements on one kind of site, as in a solid solution, would usually lower the conductivity, and greatly if their masses differ widely.", "The values leave out spin–orbit coupling.", "The remaining notes are on the crystal's structure and ground state.", "The gap in r²SCAN is typically 20 to 30% too narrow, by our tests."], "caution": "Some of these results are doubtful; see the notes after them.", "values": {"conductivity_W_per_m_K": null}, "structure": {"cell": {"a": 8.434}, "sites": [["Ba", "8c", 0.25, 0.25, 0.25], ["Y", "4a", 0, 0, 0], ["Sb", "4b", 0.5, 0.5, 0.5], ["O", "24e", 0.2639, 0, 0]], "relaxed_in": "r²SCAN", "starting_structure": "a calculated one from the Materials Project"}, "ground_state": {"method": "r²SCAN", "program": "dft", "energy_above_hull_meV_per_atom": 0, "magnetic_order": "none"}, "notes_on_the_results": {"notes": ["The conductivity isn't settled, since the fitted force constants give imaginary phonons, among them one of 6i cm⁻¹ at Γ, with 100% of its kinetic energy on O, which may be the fit's error or a real instability.", "With the imaginary modes simply left out, phono3py gives 4.6 W/(m K) at 300 K, as a mean over directions. That is by relaxation times and tunnelling, and without four-phonon scattering. It may be far off, and counts as no value. In our test in DFT, five real crystals with modes of up to 110i cm⁻¹ came out at 0.3 to 1.9 times their measured conductivities.", "In its harmonic spectrum, by frozen waves, a mode at Γ or on the zone's boundary is too soft, beside the calculation's noise, to be sure of its frequency or that it's real."]}, "run_times": {"this_property": ["Drawing of randomly displaced supercells: 1 s on 4 vCPUs (AMD EPYC).", "r²SCAN single point, 46 runs: from 10 s (30 atoms, 4 k-points) to 26 s (40 atoms, 2×2×2 k-mesh) on 4 vCPUs (AMD EPYC), summing to 13 min.", "r²SCAN single point, 10 runs (50 atoms): from 10 s (2×2×2 k-mesh) to 14 s (12 k-points) on 16 vCPUs (AMD EPYC), summing to 1.8 min.", "r²SCAN DFPT permittivity and Born charges with their ground state (10 atoms, 4×4×4 k-mesh, further k-points of its own for the field's response): 9 s on 4 vCPUs (AMD EPYC 9R45).", "phono3py, harmonic phonons, after a fit of force constants to given forces (10 atoms, 729 q-points): 12 s on 16 vCPUs (AMD EPYC).", "phono3py, phonon Boltzmann transport by relaxation times with three-phonon scattering, after a fit of force constants to given forces (10 atoms, 729 q-points): 25 s on 16 vCPUs (AMD EPYC).", "Together these used 93 vCPU-minutes."]}}